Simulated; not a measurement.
{"formula": "Sn3Bi2", "space_group": "Immm", "property": "band gap", "method": {"name": "HSE06, without phonons or spin–orbit coupling, but for the values that name the coupling", "program": "dft", "known_error": "In our tests HSE06 closed several narrow gaps, of up to 0.3 eV, and an optical one of 0.75 eV. A zero can also be false where the real crystal has a lower symmetry."}, "caution": "The crystal's structure or ground state is in some doubt; see the notes after the results.", "structure": {"cell": {"a": 4.103, "b": 8.358, "c": 8.597}, "sites": [["Sn", "2a", 0, 0, 0], ["Sn", "4h", 0, 0.219, 0.5], ["Bi", "4j", 0.5, 0, 0.2897]], "relaxed_in": "r²SCAN+rVV10", "starting_structure": "a calculated one from the Alexandria database"}, "values": {"band_gap_eV": 0.0, "band_gap_with_spin_orbit_eV": 0.0}, "ground_state": {"method": "r²SCAN+rVV10", "program": "dft", "energy_above_hull_meV_per_atom": 144, "band_gap_eV": 0.0, "band_gap_with_spin_orbit_eV": 0.0, "magnetic_order": "none"}, "notes_on_the_results": {"notes": ["When HSE06 is made self-consistent with spin–orbit coupling, there is still no gap.", "The remaining notes are on the crystal's structure and ground state.", "The crystal's relaxation moved far from the starting structure.", "The crystal's relaxation began in space group C2/m with 5 atoms in the primitive cell, and ended within 0.03 Å of the higher symmetry of space group Immm."]}, "run_times": {"this_property": ["HSE06 single point with band energies (5 atoms, 144 k-points, bands at 10 k-points): 14 s on 16 vCPUs (AMD EPYC).", "r²SCAN+SOC single point with band energies (5 atoms, 180 k-points, with a search for the band edges over many further k-points): 14 s on 16 vCPUs (AMD EPYC).", "HSE06+SOC single point with band energies (5 atoms, 144 k-points, bands at 4 k-points): 2.7 min on 16 vCPUs (AMD EPYC).", "r²SCAN single point, 2 runs (5 atoms): 8 s (72 k-points) and 29 s (576 k-points) on 4 vCPUs (Intel Xeon).", "r²SCAN single point with band energies (5 atoms, 320 k-points, bands at 390 k-points): 9 s on 16 vCPUs (AMD EPYC).", "Together these used 56 vCPU-minutes."]}}